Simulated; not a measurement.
{"formula": "Hf2Pt2GaBi", "space_group": "I-42d", "property": "spin–orbit splittings at the band edges", "method": {"name": "r²SCAN with spin–orbit coupling", "program": "dft", "known_error": "In our tests on 11 semiconductors with no atom heavier than tellurium, r²SCAN's split-off energies were typically 5% under the measured ones (in Carrier and Wei, arXiv:cond-mat/0403409), while its gaps are usually too narrow, and its spin splittings have had only one test against measurement (Sakano et al., arXiv:1205.3005)."}, "notes": ["The bands, and so the gap, were made self-consistent with spin–orbit coupling, with no atom moved.", "Coordinates of k are in the reciprocal axes of the conventional cell.", "The remaining notes are on the crystal's structure and ground state.", "In an intermetallic compound, boride, carbide or silicide of a transition metal, the gap in r²SCAN can be too wide as well as too narrow.", "With spin–orbit coupling a gap in r²SCAN is usually too narrow, so it needn't be nearer the real one than the gap without."], "values": {"r²SCAN_gap_without_the_coupling_eV": 0.95, "r²SCAN_gap_with_the_coupling_eV": 0.83, "valence_top_at": "near k = (0.03, 0.02, 0.01)", "conduction_bottom_at": "near k = (0.03, 0.02, 0.01)", "valence_spin_splitting_meV": 4, "valence_spin_splitting_coefficient_α_eV_Å": 0.11, "conduction_spin_splitting_meV": 33, "conduction_spin_splitting_coefficient_α_eV_Å": 0.45}, "structure": {"cell": {"a": 6.331, "c": 12.597}, "sites": [["Hf", "8c", 0, 0, 0.244], ["Pt", "8d", 0.2352, 0.25, 0.125], ["Ga", "4a", 0, 0, 0], ["Bi", "4b", 0, 0, 0.5]], "relaxed_in": "r²SCAN", "starting_structure": "a calculated one from the Open Quantum Materials Database"}, "ground_state": {"method": "r²SCAN", "program": "dft", "energy_above_hull_meV_per_atom": 9, "magnetic_order": "none"}, "notes_on_the_results": {"notes": ["Without the coupling, the valence edge at Γ has three levels within 15 meV. With it, the second pair of levels there lies 13 meV lower than the first, and the third 476 meV lower. The closest fit to one threefold level has a split-off energy of 469 meV. That doesn't count as a value, since without the coupling another level lies 786 meV lower, and the coupling here may be strong enough to mingle the two.", "Without the coupling, the conduction edge isn't a threefold level that lies clear of the other bands, so it gets no split-off energy.", "Spins at the valence edge: the band's two branches lie 3.8 meV apart. The edge lies 0.015 Å⁻¹ from Γ, where time reversal makes them meet, and under 1 meV higher than the band there. Near Γ they part by 2αk, with a linear coefficient α of 0.11 eV Å across [0 0 1] and next to nothing along it. The spins turn the opposite way to k as k goes round the point, in Dresselhaus's pattern. Their component along any one axis makes up at most 50% of their squared length, with each direction of k weighted by its splitting squared. Rashba's pattern makes up 0% of the spins' squared length, with the same weights.", "Spins at the conduction edge: the band's two branches lie 33 meV apart. The edge lies 0.038 Å⁻¹ from Γ, where time reversal makes them meet, and 7.8 meV lower than the band there. Near Γ they part by 2αk, with a linear coefficient α of 0.45 eV Å across [0 0 1] and next to nothing along it. The spins turn the opposite way to k as k goes round the point, in Dresselhaus's pattern. Their component along any one axis makes up at most 50% of their squared length, with each direction of k weighted by its splitting squared. Rashba's pattern makes up 0% of the spins' squared length, with the same weights."]}, "run_times": {"this_property": ["r²SCAN+SOC single point with band energies (12 atoms, 75 k-points, with a search for the band edges over many further k-points): 68 s on 16 vCPUs (Intel Xeon)."]}}